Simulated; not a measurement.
{"formula": "ThNF", "space_group": "R-3m", "property": "point defect", "of": {"defect": "C on N's site"}, "method": {"name": "HSE06 supercell at one k-point, with the atoms held where r²SCAN left them after a search in PBEsol, and corrected for its size", "program": "VASP 6.6.1, with our DFT code for the band gap and the permittivities, and pydefect 0.10.1 for the correction"}, "notes": ["Charges from +1 to −1 were calculated, in a supercell of 66 atoms whose images lie 10.6 Å apart. There, at one mean-value k-point, away from Γ, VASP relaxed nine defect structures with PBEsol, and then, with r²SCAN, the best at each charge that the defect held. A relaxation stops, often at its first step in the second functional, once it is predicted to gain under 4 meV more in the first or 8 meV in the second, and that gain is counted. One that runs out of steps may have up to 50 meV left. The size correction (after Kumagai and Oba) uses a static permittivity of 16 to 20 by axis.", "Each charge's spin was chosen at a k-point that splits degenerate levels, and in PBEsol unless another came close there, so a higher one may be the true one. Only the nearest neighbours are listed, so longer bonds may be left out.", "The remaining notes are on the crystal's structure and ground state.", "The gap in r²SCAN is typically 20 to 30% too narrow, by our tests."], "caution": "Some of these results are doubtful; see the notes after them.", "values": {"host_band_gap_eV": 3.29, "stable_charges": [1, 0, -1], "transition_levels": [{"charges": "+1/0", "above_valence_band_eV": 0.36, "below_conduction_band_eV": 2.93}, {"charges": "0/-1", "above_valence_band_eV": 0.76, "below_conduction_band_eV": 2.53}]}, "structure": {"cell": {"a": 4.008, "c": 20.323}, "sites": [["Th", "6c", 0, 0, 0.2387], ["N", "6c", 0, 0, 0.1223], ["F", "6c", 0, 0, 0.3681]], "relaxed_in": "r²SCAN", "starting_structure": "a calculated one from the Materials Project"}, "ground_state": {"method": "r²SCAN", "program": "our DFT code", "energy_above_hull_meV_per_atom": 0, "magnetic_order": "none"}, "notes_on_the_results": {"notes": ["VASP then ran HSE06 on four of the defect's structures and on the perfect cell, with the atoms held. Those are the states that were stable in r²SCAN or might become so, and the hybrid hasn't tested any other charge. The valence-band top is the perfect cell's highest level, moved by r²SCAN's step from its k-point to the true top, and the gap of 3.3 eV is HSE06's by our DFT code. These values leave out spin–orbit coupling, which narrows the ground state's gap by 0.02 eV.", "As the Fermi level rises through the gap, the defect's charge goes from +1 to 0, then −1. (+1/0) lies 0.36 eV above the valence-band top and 2.93 eV below the conduction-band bottom. (0/−1) lies 0.76 eV above the valence-band top and 2.53 eV below the conduction-band bottom.", "Counting from the valence-band top, the study from r²SCAN's energies, in the same gap, has (+1/0) at 0.52 eV; (0/−1) at 0.87 eV.", "At a charge of −1, it has 4 Th at 2.37 Å, where N had 4 Th at 2.38 Å. At a charge of 0, with one unpaired electron and 63% of the atoms' spin on one C and one Th, it has 4 Th at 2.36 to 2.44 Å, where N had 4 Th at 2.38 Å. At a charge of +1, with two unpaired electrons and 45% of the atoms' spin on one C, it has 4 Th at 2.45 to 2.49 Å, 3 N at 2.89 to 2.93 Å and 3 F at 2.94 Å, where N had 4 Th at 2.38 Å, 3 F at 2.92 Å and 3 N at 2.93 Å.", "Much of the conduction-band bottom lies on Th, whose 5f levels r²SCAN misplaces, so the defect's levels are less sure than usual.", "HSE06 often makes so wide a gap too narrow, by a few tenths of an eV or, in the widest, by over 2 eV, so levels may lie further from one edge or both than is given, and one just inside the true gap may be missed."], "on_the_method": {"known_error": "Only two deep acceptors' levels were checked, which were 0.06 and 0.13 eV deeper than measured."}}, "run_times": {"this_property": ["Our DFT code, r²SCAN single point (6 atoms, 108 k-points): 3 s on 4 vCPUs (AMD EPYC).", "Our DFT code, HSE06 single point with band energies (6 atoms, 108 k-points, bands at 1 k-point): 15 s on 16 vCPUs (Intel Xeon).", "Our DFT code, r²SCAN single point with band energies (6 atoms, 196 k-points, bands at 4 k-points): 8 s on 4 vCPUs (Intel Xeon).", "Our DFT code, r²SCAN DFPT Γ-point phonons, permittivity and Born charges with their ground state (6 atoms, 196 k-points, further k-points of its own for the field's response): 20 s on 16 vCPUs (Intel Xeon).", "pydefect, finite-size charge corrections, 16 runs: 2 to 5 s each on 4 vCPUs, summing to 42 s.", "Its runs, timed or not, include those on the perfect crystal, and the semilocal search for the defect's structures."]}}